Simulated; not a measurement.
{"formula": "Co2Ti3W(PO4)6", "space_group": "R3", "property": "magnetic ground state among collinear orders", "method": {"name": "r²SCAN+U (U = 2.3 eV on Co, 1.4 eV on Ti and 3 eV on W)", "program": "dft", "known_error": "On oxides and halides with a U in our tests, it told rightly whether a magnet has a net moment or is an antiferromagnet in 158 of 184, missed measured ordered moments by 0.3 μB on average, and gave an order to 10 of 11 that really have none. Its competing phases and elements may have used any of our builds. Put on one zero, their energies agreed within 0.13 meV per atom in nine of ten, but about one magnetic run in fifty ended in another state."}, "notes": ["The moments are spins alone, and a site's is that within a sphere whose radius is about 0.4 of its atom's shortest bond. That holds only a third to three quarters of a 4d or 5d ion's spin.", "A label such as Co1 counts that element's sites, in the structure's order.", "The values with spin–orbit coupling rest on a further run, with no atom moved and the spins started along c. All the others leave it out.", "The gap in r²SCAN+U may be too narrow, but a U on Mo or W can also open a gap in a crystal that is really a metal.", "The magnetic orders were compared without spin–orbit coupling, which is strong on W, and can change which is lowest."], "caution": "Some of these results are doubtful; see the notes after them.", "structure": {"cell": {"a": 8.657, "c": 20.544}, "sites": [["Co", "3a", 0, 0, -0.0015], ["Co", "3a", 0, 0, 0.4948], ["Ti", "3a", 0, 0, 0.1358], ["Ti", "3a", 0, 0, 0.3493], ["Ti", "3a", 0, 0, 0.6419], ["W", "3a", 0, 0, 0.8594], ["P", "9b", 0.0086, 0.2973, 0.2446], ["P", "9b", 0.0391, 0.6711, 0.4135], ["O", "9b", 0.0275, 0.198, 0.3033], ["O", "9b", 0.0094, 0.8338, 0.4164], ["O", "9b", 0.021, 0.1964, 0.9257], ["O", "9b", 0.1308, 0.6752, 0.476], ["O", "9b", 0.1329, 0.4652, 0.849], ["O", "9b", 0.1541, 0.6803, 0.3545], ["O", "9b", 0.1641, 0.6875, 0.7365], ["O", "9b", 0.173, 0.4877, 0.2393]], "relaxed_in": "r²SCAN+U (U = 2.3 eV on Co, 1.4 eV on Ti and 3 eV on W)", "starting_structure": "a calculated one from the Materials Project"}, "values": {"magnetic_order": "ferrimagnetic", "kind_of_order_is_decided_in_this_method": false, "net_moment_μB_per_formula_unit": 2.0, "magnetisation_T": 0.052, "site_moments_μB": {"Co1": 2.57, "Co2": 2.69, "Ti1": -0.63, "Ti3": -0.03, "W": -1.41}, "with_spin_orbit": {"sizes_of_spin_moments_μB": {"Co": {"from": 2.57, "to": 2.69}, "Ti": {"from": 0.03, "to": 0.63}, "W": 1.39}, "net_spin_moment_μB_per_formula_unit": 2.04}, "without_it_on_the_same_k_points": {"sizes_of_spin_moments_μB": {"Co": {"from": 2.57, "to": 2.69}, "Ti": {"from": 0.03, "to": 0.63}, "W": 1.41}, "net_spin_moment_μB_per_formula_unit": 2.0}, "list_of_orders": [{"order": "the ground state's order (spins opposed in all of the Co1–W pairs at 2.97 Å, all of the Co2–W pairs at 5.03 Å and none of the Co1–Co2 pairs at 5.98 Å)", "energy_meV_per_magnetic_atom": -23}, {"order": "spins opposed in all of the Co1–W pairs at 2.97 Å, 2/3 of the Co2–W pairs at 5.03 Å and 2/3 of the Co1–Co2 pairs at 5.98 Å", "energy_meV_per_magnetic_atom": -22}, {"order": "spins opposed in all of the Co1–W pairs at 2.97 Å, 2/3 of the Co2–W pairs at 5.03 Å and 1/3 of the Co1–Co2 pairs at 5.98 Å", "energy_meV_per_magnetic_atom": -22}, {"order": "parallel spins on Co1, Co2 and W with Ti1 opposed", "energy_meV_per_magnetic_atom": 0}]}, "ground_state": {"method": "r²SCAN+U", "program": "dft", "energy_above_hull_meV_per_atom": 25}, "notes_on_the_results": {"notes": ["By their coarse meshes of k-points, the list's energies can be several meV off.", "The lowest calculated mixture of competing phases rests on the fitted energy of Co, with which that metal's compounds are usually off by 0.1 eV for each of its atoms, and seldom by over 0.3. Alloys and other metal-rich compounds of Co are left out in r²SCAN+U, and one of them might lower the mixture.", "The magnetic order is undecided, since the lowest states are too close to rank with confidence. One of them has opposed spins and no net moment, and the values are for another. Spins are opposed in all of the Co1–Ti1 pairs at 2.82 Å and in all of the Co1–W pairs at 2.86 Å.", "This is the lowest state found from 18 collinear starts. The list's distances and energies, per magnetic atom, are from rougher runs with fewer k-points, on the structure relaxed from parallel spins. With the two compared states relaxed and with the full k-points, this state lies 30 meV per magnetic atom below the state whose large Co and W spins are parallel. The list leaves out further states, from −22 up. The atoms that count as magnetic here are all of the Co, 1/3 of the Ti and all of the W.", "The electrons with a U may settle in several states, and this is the lowest that a search found in this cell. The orbitals with a U have less symmetry than the starting structure, and the atoms were free to follow. A run that starts from free atoms' orbitals, with high parallel spins, ends instead in a metal. That lies 22 meV per atom above the lowest state that a search of the orbitals finds, with both on a starting guess that a learned potential had relaxed and DFT hadn't."]}}